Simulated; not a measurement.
{"formula": "Ga2GeSe", "space_group": "I-42d", "property": "doping limits", "method": {"name": "r²SCAN supercells of the charged native defects, at one k-point, corrected for their size, and set against HSE06's band edges", "program": "VASP 6.6.1, with our DFT code for the band edges and the permittivity, and pydefect 0.10.1 for the correction", "known_error": "Where two crystals' limits differed by 0.75 eV or more, the one with the lower value had reached the higher measured carrier density in 26 of 26 p-type pairs, mostly against three oxides, and 36 of 47 n-type ones, and in wide gaps the limits can be too hopeful by 0.7 eV or more."}, "notes": ["The limits are from vacancies of Ga, Ge and Se; interstitial Ga, Ge and Se; the antisites Se on Ge, Se on Ga, Ge on Ga, Ga on Se, Ge on Se and Ga on Ge. Net charges are in brackets, with any spin. With its electrons paired, each is taken at its usual charges, or, if it has none, at growing charges of both signs, up to one that is too great for it, and beyond 4 only as far as its ions' full charges lead. Unpaired electrons are tried where one of those states has a level for them. A listed state needn't be the defect's stable one anywhere in the gap, and at a high charge may include carriers that the host traps beside it. The supercell has 48 atoms, and its images lie 10.7 Å apart. There, at one mean-value k-point, away from Γ, VASP relaxed 78 defect structures with PBEsol, and then, with r²SCAN, each defect's best at each charge that it held. A relaxation stops, often at its first step in the second functional, once it is predicted to gain under 4 meV more in the first or 8 meV in the second, and that gain is counted. One that runs out of steps may have up to 50 meV left. The size correction (after Kumagai and Oba) uses a static permittivity of 15.5 to 16.4 by axis.", "A limit is the Fermi level at which the first of these native defects costs nothing, and says nothing of whether a dopant dissolves or is shallow."], "structure": {"cell": {"a": 5.728, "c": 11.579}, "sites": [["Ga", "8d", 0.2283, 0.25, 0.125], ["Ge", "4a", 0, 0, 0], ["Se", "4b", 0, 0, 0.5]], "relaxed_in": "r²SCAN", "starting_structure": "a calculated one from the Alexandria database"}, "values": {"host_band_gap_eV": 1.2, "p_type_limit_above_valence_band_eV": 0.14, "n_type_limit_below_conduction_band_eV": 0.13, "growth_for_these_limits": "the best for each doping"}, "ground_state": {"method": "r²SCAN", "program": "our DFT code", "energy_above_hull_meV_per_atom": 0, "magnetic_order": "none"}, "notes_on_the_results": {"notes": ["Aligned by the mean electrostatic potential, HSE06's valence-band top lies 0.15 eV below r²SCAN's, and its conduction-band bottom 0.22 eV above r²SCAN's, whose gap is 0.83 eV with the supercell's settings. The chemical potentials are bounded by the crystal's competing phases, calculated in our DFT code with r²SCAN at 0 K. Any lower form of its own formula is ignored.", "p-type limit: 0.14 eV, counted from the valence-band top into the gap. With the Fermi level there, Se on Ge (2+) costs nothing. By HSE06's edges that is too near the edge to tell whether p-type doping is hindered. This is in the growth that favours p-type doping most, with chemical potentials, counted from the elements at 0 K, of 0.00 eV for Ga, 0.00 eV for Ge and −1.41 eV for Se, in equilibrium with elemental Ga and elemental Ge.", "In that growth, with the Fermi level at the valence-band top, the formation energies, in the order in which the donors would pin it, are −0.28 eV for Se on Ge (2+), 0.33 eV for Ge on Ga (+), 1.18 eV for the Se vacancy (2+), 1.82 eV for Ga on Se (3+), 1.98 eV for interstitial Ga (3+), 1.33 eV for Ga on Se (2+, spin 1/2), 1.56 eV for interstitial Ga (2+, spin 1/2), 1.70 eV for interstitial Ge (2+), 1.83 eV for the Ge vacancy (2+), 1.00 eV for Ga on Se (+), 3.44 eV for Se on Ga (3+), 1.39 eV for interstitial Ga (+), 2.94 eV for Se on Ga (2+, spin 1/2), 1.79 eV for the Se vacancy (+, spin 1/2), 2.13 eV for the Ge vacancy (+, spin 1/2), 2.55 eV for interstitial Ge (+, spin 1/2) and 2.62 eV for Se on Ga (+). Where a defect costs more at a greater charge, by these energies it never takes that charge with the Fermi level in the gap. Se on Ge (2+) has 4 Ga at 2.58 Å, where Ge had 4 Ga at 2.42 Å.", "n-type limit: 0.13 eV, counted from the conduction-band bottom into the gap. With the Fermi level there, Ge on Se (2−) costs nothing. By HSE06's edges that is too near the edge to tell whether n-type doping is hindered. This is in the growth that favours n-type doping most, with chemical potentials, counted from the elements at 0 K, of −0.02 eV for Ga, 0.00 eV for Ge and −1.36 eV for Se, in equilibrium with elemental Ge and solid GaSe from the Materials Project.", "In that growth, with the Fermi level at the conduction-band bottom, the formation energies, in the order in which the acceptors would pin it, are −0.27 eV for Ge on Se (2−), 0.22 eV for Ga on Ge (−), 0.88 eV for Ga on Se (3−), 0.71 eV for Ga on Se (2−, spin 1/2), 0.38 eV for Ge on Se (−, spin 1/2), 1.32 eV for the Ga vacancy (3−), 0.93 eV for the Ge vacancy (2−), 2.01 eV for the Ge vacancy (4−), 1.77 eV for the Ge vacancy (3−, spin 1/2), 1.22 eV for the Ga vacancy (2−, spin 1/2), 2.33 eV for the Se vacancy (3−, spin 1/2), 1.59 eV for the Se vacancy (2−), 0.84 eV for Ga on Se (−), 2.47 eV for interstitial Ge (2−), 5.54 eV for interstitial Ge (4−), 3.18 eV for interstitial Se (2−), 1.71 eV for the Ge vacancy (−, spin 1/2), 1.97 eV for the Se vacancy (−, spin 1/2), 2.87 eV for interstitial Ge (−, spin 1/2) and 3.41 eV for interstitial Se (−, spin 1/2). Where a defect costs more at a greater charge, by these energies it never takes that charge with the Fermi level in the gap. Ge on Se (2−) has 4 Ga at 2.41 Å, where Se had 4 Ga at 2.56 Å.", "The Ge vacancy (4+), the Ge vacancy (3+), interstitial Ge (4+), interstitial Ge (3+), Ga on Se (5+) and Ga on Se (4+) are left out, since each doesn't hold that charge here, and takes electrons from the valence band or from distant atoms. Interstitial Ge (3−) is left out, since it doesn't hold that charge here, and gives electrons to the conduction band or to distant atoms. Whether a defect holds a charge was tested only in PBEsol or r²SCAN, so a state that is left out might be held with the Fermi level between r²SCAN's band edge and HSE06's. Both limits lie beyond r²SCAN's own band edges, so such a state could pin the Fermi level sooner. A hole or an electron in a wide orbital that is made of a band's own states is taken to move with that band's edge from r²SCAN to HSE06. The formation energies above include that change, which is 0.30 eV for interstitial Ga (3+), 0.15 eV for interstitial Ga (2+, spin 1/2), 0.30 eV for Se on Ga (3+), 0.15 eV for Se on Ga (2+, spin 1/2), 0.60 eV for Ga on Se (3+), 0.30 eV for Ga on Se (2+, spin 1/2), 0.22 eV for the Se vacancy (3−, spin 1/2), 0.15 eV for the Ge vacancy (−, spin 1/2), 0.44 eV for interstitial Ge (4−) and 0.15 eV for Ge on Se (−, spin 1/2).", "The remaining notes are on the crystal's structure and ground state.", "At its size, the gap in r²SCAN is typically 20 to 40% too narrow, by our tests, and can be under half the real one."]}, "run_times": {"this_property": ["Our DFT code, r²SCAN single point (8 atoms, 75 k-points): 15 s on 4 vCPUs (Intel Xeon).", "Our DFT code, HSE06 single point with band energies (8 atoms, 75 k-points, bands at 1 k-point): 26 s on 16 vCPUs (AMD EPYC).", "Our DFT code, r²SCAN single point with band energies (8 atoms, 5×5×5 k-mesh, bands at 4 k-points): 10 s on 4 vCPUs (AMD EPYC).", "Our DFT code, r²SCAN DFPT Γ-point phonons, permittivity and Born charges with their ground state (8 atoms, 147 k-points, further k-points of its own for the field's response): 79 s on 16 vCPUs (AMD EPYC).", "pydefect, finite-size charge corrections, 117 runs: 2 to 3 s each on 4 vCPUs, summing to 4.1 min.", "Its runs, timed or not, include those on the perfect crystal, and any on an element, but not those behind its hull of competing phases."]}}